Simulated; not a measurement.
{"formula": "Na3MnRh2S6", "space_group": "C2/m", "property": "effective masses", "method": {"name": "r²SCAN without spin–orbit coupling or phonons, as the bare bands' conductivity masses, averaged over each edge's carriers at 300 K", "program": "The DFT code and BoltzTraP2 26.3.1"}, "notes": ["A carrier's mass is the harmonic mean over directions.", "The distance to the next band is the least at one k-point, among the states within 0.1 eV of the edge.", "The moments are held in their order, which a real crystal may have lost at 300 K. Another order, even of nearly the same energy, can halve or double a heavy mass.", "Values are capped at 50 mₑ. A heavier mass is only rough, and the interpolation's noise can make it far too light.", "The remaining notes are on the crystal's structure and ground state.", "r²SCAN can choose the wrong magnetic order, or give one to a crystal that really has none."], "caution": "Some of these results are doubtful; see the notes after them.", "values": {"electron_mass_mₑ": 6.7, "electron_masses_by_direction_mₑ": {"along b": 3.0, "along a": 9.1, "normal to the ab plane": "over 50"}, "electron_density_of_states_mass_mₑ": 11, "effective_density_of_conduction_states_at_300_K_per_cm3": 9.7e+20, "distance_to_the_next_conduction_band_of_its_spin_eV": 0.74, "hole_mass_mₑ": 3.1, "hole_masses_by_direction_mₑ": {"along a": 1.4, "along b": 5.1, "normal to the ab plane": 14}, "hole_density_of_states_mass_mₑ": 4.2, "effective_density_of_valence_states_at_300_K_per_cm3": 2.1e+20, "distance_to_the_next_valence_band_of_its_spin_eV": 0.44}, "structure": {"cell": {"a": 6.285, "b": 10.718, "c": 6.735, "beta": 108.7}, "sites": [["Na", "2a", 0, 0, 0], ["Na", "4g", 0, 0.3347, 0], ["Mn", "2d", 0, 0.5, 0.5], ["Rh", "4h", 0, 0.1666, 0.5], ["S", "4i", 0.2177, 0, 0.7056], ["S", "8j", 0.236, 0.3326, 0.6916]], "relaxed_in": "r²SCAN", "starting_structure": "a calculated one from the Alexandria database"}, "ground_state": {"method": "r²SCAN", "program": "dft", "energy_above_hull_meV_per_atom": 27, "magnetic_order": "antiferromagnetic"}, "notes_on_the_results": {"notes": ["Electrons: 3.02 mₑ along b, 9.09 along a and 130 normal to the ab plane, with a harmonic mean of 6.68. Their density-of-states mass, with all bands and valleys, is 11.4 mₑ. At the edge's own wavevector, the next band of its spin lies 1.16 eV higher. Among the states within 0.1 eV of the edge, that vertical distance falls to about 0.74 eV.", "The gap of these bands, 0.26 eV, is well under HSE06's, 0.99, but HSE06 can overstate the gaps of such compounds, so either may be the nearer.", "The real crystal may be a metal, without these band edges.", "The magnetic cell is twice as large as the crystal's primitive cell. That folds the bands, so the next band can be the same one, brought from another wavevector.", "The remaining notes are on the crystal's structure and ground state.", "Calculated moments can open a gap as narrow as this crystal's in one that is really a metal, as r²SCAN's do in TaSe₂, though a real gap may also be wider."], "on_the_method": {"known_error": "We have no test on magnets or on bands as narrow as its electrons' and holes', whose masses depend strongly on the functional, and whose real carriers often hop as small polarons."}}, "run_times": {"this_property": ["r²SCAN single point with band energies, 6 runs (24 atoms, 256 k-points, spin-polarised): from 51 s (bands at 1 k-point) to 3.5 min (bands at 286 k-points) on 16 vCPUs (Intel Xeon), summing to 13 min.", "BoltzTraP2, band interpolation and Boltzmann transport (24 atoms, 6 bands, 535 irreducible k-points): 5 s on 4 vCPUs (Intel Xeon).", "Together these used 3.4 vCPU-hours."]}}